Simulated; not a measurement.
{"material": "amorphous SiO₂/largely crystalline HfO₂ with an oxide layer of 50% La and 50% Sc", "family": "dipole layers between amorphous silica and largely crystalline hafnia", "design": {"dopant": "La", "codopant": "Sc", "share": 50}, "added_cations_1e14_per_cm2": {"La": 3.63, "Sc": 3.63}, "method": "Learned potentials made this structure. NEP89 quenched the two films, and PET-MAD relaxed them, and then, with every mass set to 25 u, melted the middle of the stack at 5000 K, held it at 3200 K for 4.5 ps, cooled it to 1400 K in 9 ps and then to 100 K, and relaxed it. r²SCAN at 500 eV (PAW, Γ point, dipole correction) then relaxed it for up to 12 steps, towards 0.12 eV/Å. Atoms tagged 0 stayed where the potentials put them, and those tagged 2 moved as one body. The undoped stacks' and crystalline oxides' values were calculated beforehand in the DFT code, with the same PAW files. A threshold shift is the vacuum step of a blank, which is the same stack with a layer of HfO₂, less this stack's.", "check_against_measurements": "This method missed its check: for six elements, differences between mean shifts were 0.32 V off, where 0.25 was allowed and predicting no change gives 0.44. That supports a large change's direction, and not its size. The other quantities are unchecked. Measured with Sc alone, in other stacks: −0.05 V for a whole film of its oxide, with fixed charge taken out (Adachi et al., ECS Transactions 11(4), 157, 2007).", "limits": "There is no silicon channel, gate metal or fixed charge, and the layer was put at the interface by hand. The potentials have no explicit long-range electrostatics. PET-MAD's energies favour large dipoles more than r²SCAN's do, so it probably exaggerates differences between layers. The slab's free faces can set its gap. The melt's height is fixed by an assumed volume for each oxide, which the added thickness mostly repeats.", "note": "This is one small glass. Its step scatters from glass to glass by 0.6 to 1.2 V, depending on the layer, so only the mean of many is a prediction. A state's shares are as the DFT code divides it among the atoms, and another division would give other shares.", "zero_of_the_shifts": "The blank only adds HfO₂ to HfO₂, which should shift nothing, yet its vacuum step lies 0.26 ± 0.05 V from that of the stack with no layer, for an unknown cause. So the zero of these shifts is unsure by about that much, and those from the blank were mostly more negative than the measured ones.", "threshold_shift_of_all_cells_V": {"mean": -0.437, "standard_error": 0.065, "cells": 128, "mean_from_the_stack_with_no_layer": -0.172}, "r2SCAN": {"vacuum_step_hafnia_less_silica_eV": -1.459, "slab_gap_eV": 4.082, "highest_filled_state_shares": {"O": 0.94, "Si": 0.01, "Hf": 0.03, "Sc": 0.0, "La": 0.02}, "lowest_empty_state_shares": {"O": 0.41, "Si": 0.0, "Hf": 0.57, "Sc": 0.01, "La": 0.01}, "threshold_shift_V": 0.543, "largest_force_left_eV_per_angstrom": 0.086, "dopants": {"La": {"effective_coordination_number": 5.07, "oxygen_bond_angstrom": 2.397, "share_of_its_oxygens_on_Si": 0.5, "share_of_its_oxygens_on_Hf": 0.5}, "Sc": {"effective_coordination_number": 3.79, "oxygen_bond_angstrom": 2.021, "share_of_its_oxygens_on_Si": 0.46, "share_of_its_oxygens_on_Hf": 0.54}}, "Si_O_Si_bridges": 40, "oxygens_on_one_Si": 16, "O_O_bonds": 0}, "structure_from_the_learned_potentials": {"cell_angstrom": [10.5, 10.5, 30.0], "elements": "O O O O O O O O O O Si O O Si O Si O Si Si Si O O Si O Si Si O O O O O O O O O Si Si Si Si O O O O Si Si Si Si O O O O O O Si O Si Si Si O Si Si O O O Si O O O O O O O O O Hf O O Hf O O O O Hf Hf O Hf Hf O O O O O O O Hf Hf Hf O O O Hf O O O O Hf O O O O O Hf Hf O O O O Hf O O O Hf Hf O O Hf Hf O O O Hf O Hf O O Hf Hf O Hf O Hf O O O O O Sc La Sc O O O O La O Sc O La O La O Sc O O", "tags": "11111101011001100110110011000111111010000000110010101101010001010100000021221212222211112112111112211221111222121222221121212211222221111121221111111111111111111111", "positions_angstrom": [[2.856, 6.607, 13.004], [1.892, 4.764, 11.266], [10.293, 10.207, 11.336], [1.765, 0.251, 9.693], [10.032, 3.691, 10.529], [2.627, 5.761, 15.45], [4.453, 9.65, 7.158], [9.254, 8.679, 13.181], [8.537, 1.467, 6.71], [9.518, 5.865, 11.738], [3.258, 5.308, 11.987], [7.376, 3.233, 5.397], [0.946, 4.693, 7.399], [6.758, 10.19, 16.898], [5.335, 0.133, 10.921], [6.876, 3.673, 9.32], [5.668, 2.308, 6.922], [6.184, 9.418, 11.71], [1.102, 3.4, 10.823], [7.638, 4.477, 6.438], [7.585, 4.647, 10.39], [6.943, 2.11, 9.838], [7.037, 1.801, 6.182], [3.736, 7.984, 9.217], [1.155, 4.99, 15.296], [0.221, 10.355, 9.775], [4.227, 7.091, 6.811], [0.634, 2.072, 6.99], [2.06, 8.692, 7.292], [9.754, 3.553, 13.227], [1.498, 2.211, 11.868], [4.203, 5.98, 10.85], [7.704, 9.942, 11.362], [0.407, 3.381, 19.252], [7.989, 5.49, 13.8], [10.15, 5.696, 7.422], [9.464, 5.124, 13.247], [1.544, 3.213, 7.728], [5.978, 0.838, 9.569], [6.539, 0.26, 5.805], [0.088, 8.867, 9.124], [5.784, 6.479, 8.787], [7.687, 3.846, 7.936], [4.573, 2.698, 8.048], [4.128, 8.696, 16.418], [4.889, 7.122, 9.978], [0.469, 8.68, 7.542], [9.09, 5.178, 6.297], [5.844, 8.062, 10.877], [5.279, 3.87, 8.962], [6.036, 9.207, 13.253], [10.352, 9.984, 6.766], [5.169, 6.439, 14.414], [9.01, 10.026, 12.323], [9.738, 0.863, 8.897], [3.603, 6.679, 14.485], [5.798, 6.813, 7.18], [9.186, 5.053, 10.368], [4.536, 1.378, 9.004], [9.944, 0.983, 7.296], [3.575, 8.362, 7.628], [0.184, 5.795, 14.197], [6.461, 5.6, 6.351], [1.639, 1.177, 18.709], [6.073, 9.755, 7.021], [9.144, 0.777, 13.363], [9.519, 5.755, 8.916], [6.605, 8.215, 6.869], [3.15, 3.108, 7.387], [6.627, 10.364, 8.437], [1.504, 2.949, 9.316], [10.481, 7.232, 7.025], [4.579, 1.309, 22.786], [0.796, 6.563, 19.04], [1.076, 8.03, 24.175], [1.074, 9.284, 22.592], [4.54, 1.151, 19.022], [6.325, 5.445, 23.075], [8.839, 7.982, 18.774], [1.079, 6.558, 22.788], [6.325, 4.071, 24.545], [8.072, 9.286, 22.593], [9.826, 5.447, 23.075], [4.578, 2.778, 24.177], [4.884, 7.427, 17.016], [1.174, 2.038, 20.497], [9.733, 6.757, 17.411], [9.382, 5.39, 20.976], [8.076, 6.561, 22.785], [4.662, 5.792, 19.013], [8.348, 2.5, 19.125], [1.079, 4.033, 22.595], [6.494, 5.547, 21.066], [2.864, 3.232, 20.395], [7.88, 4.104, 20.363], [1.324, 7.616, 20.63], [3.021, 10.263, 19.163], [2.828, 1.631, 24.603], [2.826, 4.072, 24.554], [0.977, 0.149, 14.946], [8.062, 1.25, 15.03], [9.821, 1.632, 24.603], [2.828, 6.882, 24.603], [6.23, 0.781, 20.968], [9.854, 8.143, 21.002], [6.194, 5.942, 17.559], [6.884, 1.336, 16.907], [6.326, 9.322, 24.551], [8.076, 1.314, 22.777], [4.576, 6.561, 22.784], [7.056, 9.927, 18.471], [9.824, 0.196, 23.076], [4.509, 2.223, 20.868], [6.325, 6.88, 24.602], [9.826, 6.882, 24.601], [4.582, 9.285, 22.59], [4.573, 4.033, 22.594], [2.826, 0.196, 23.075], [2.648, 9.965, 12.371], [7.821, 9.78, 15.741], [1.075, 1.309, 22.792], [4.715, 6.988, 20.561], [4.578, 8.03, 24.175], [10.033, 0.694, 20.853], [2.826, 9.323, 24.544], [8.076, 2.78, 24.171], [6.635, 1.35, 19.083], [7.832, 5.529, 18.911], [8.076, 4.038, 22.589], [6.331, 1.629, 24.6], [8.075, 8.03, 24.176], [9.824, 4.074, 24.547], [6.328, 0.193, 23.075], [2.737, 6.048, 20.968], [1.049, 9.245, 19.31], [9.651, 9.726, 19.518], [8.143, 7.073, 20.51], [6.012, 3.194, 19.984], [1.076, 2.782, 24.18], [2.932, 9.44, 17.259], [2.827, 5.444, 23.08], [9.821, 9.323, 24.548], [2.845, 0.693, 21.012], [0.127, 8.128, 16.375], [0.442, 5.131, 16.775], [1.474, 3.465, 14.944], [0.44, 2.132, 13.949], [2.33, 4.871, 18.754], [9.917, 2.306, 17.798], [6.384, 7.995, 20.374], [3.345, 8.239, 15.026], [7.892, 6.677, 16.533], [6.654, 2.065, 14.107], [5.928, 4.143, 14.204], [3.3, 8.434, 20.112], [0.865, 9.915, 16.734], [5.294, 9.811, 16.312], [1.236, 8.791, 13.47], [9.539, 2.312, 15.826], [7.371, 7.71, 14.412], [4.037, 4.215, 12.823], [2.934, 0.787, 11.106], [5.818, 4.438, 16.53], [9.812, 0.283, 17.805]]}, "structure_after_r2SCAN": {"cell_angstrom": [10.5, 10.5, 30.0], "elements": "O O O O O O O O O O Si O O Si O Si O Si Si Si O O Si O Si Si O O O O O O O O O Si Si Si Si O O O O Si Si Si Si O O O O O O Si O Si Si Si O Si Si O O O Si O O O O O O O O O Hf O O Hf O O O O Hf Hf O Hf Hf O O O O O O O Hf Hf Hf O O O Hf O O O O Hf O O O O O Hf Hf O O O O Hf O O O Hf Hf O O Hf Hf O O O Hf O Hf O O Hf Hf O Hf O Hf O O O O O Sc La Sc O O O O La O Sc O La O La O Sc O O", "tags": "11111101011001100110110011000111111010000000110010101101010001010100000021221212222211112112111112211221111222121222221121212211222221111121221111111111111111111111", "positions_angstrom": [[2.761, 6.649, 12.921], [1.805, 4.805, 11.217], [10.283, 10.207, 11.311], [1.765, 0.266, 9.66], [9.985, 3.68, 10.484], [2.506, 5.873, 15.388], [4.453, 9.65, 7.158], [9.172, 8.713, 13.112], [8.537, 1.467, 6.71], [9.485, 5.903, 11.684], [3.169, 5.336, 11.935], [7.376, 3.233, 5.397], [0.946, 4.693, 7.399], [6.51, 10.338, 16.722], [5.3, 0.134, 10.896], [6.876, 3.673, 9.32], [5.668, 2.308, 6.922], [6.142, 9.43, 11.668], [1.051, 3.412, 10.802], [7.638, 4.477, 6.438], [7.56, 4.662, 10.382], [6.939, 2.111, 9.845], [7.037, 1.801, 6.182], [3.736, 7.984, 9.217], [1.048, 5.078, 15.216], [0.229, 10.36, 9.757], [4.227, 7.091, 6.811], [0.634, 2.072, 6.99], [2.06, 8.692, 7.292], [9.727, 3.611, 13.138], [1.446, 2.232, 11.854], [4.165, 5.954, 10.814], [7.662, 9.921, 11.258], [0.106, 3.46, 19.098], [7.908, 5.498, 13.723], [10.15, 5.696, 7.422], [9.393, 5.167, 13.179], [1.544, 3.213, 7.728], [5.978, 0.838, 9.569], [6.539, 0.26, 5.805], [0.088, 8.867, 9.124], [5.784, 6.479, 8.787], [7.687, 3.846, 7.936], [4.573, 2.698, 8.048], [3.96, 8.877, 16.268], [4.871, 7.106, 9.971], [0.469, 8.68, 7.542], [9.09, 5.178, 6.297], [5.802, 8.038, 10.904], [5.279, 3.87, 8.962], [5.997, 9.306, 13.219], [10.352, 9.984, 6.766], [5.055, 6.5, 14.338], [8.95, 10.048, 12.234], [9.738, 0.863, 8.897], [3.492, 6.757, 14.402], [5.798, 6.813, 7.18], [9.161, 5.056, 10.344], [4.536, 1.378, 9.004], [9.944, 0.983, 7.296], [3.575, 8.362, 7.628], [0.099, 5.877, 14.112], [6.461, 5.6, 6.351], [1.356, 1.253, 18.528], [6.073, 9.755, 7.021], [9.045, 0.816, 13.24], [9.519, 5.755, 8.916], [6.605, 8.215, 6.869], [3.15, 3.108, 7.387], [6.627, 10.364, 8.437], [1.504, 2.949, 9.316], [10.481, 7.232, 7.025], [4.272, 1.441, 22.621], [0.519, 6.686, 18.906], [0.77, 8.162, 24.011], [0.767, 9.416, 22.427], [4.233, 1.29, 18.847], [6.018, 5.577, 22.91], [8.579, 8.082, 18.602], [0.772, 6.69, 22.623], [6.018, 4.203, 24.38], [7.766, 9.418, 22.428], [9.519, 5.579, 22.91], [4.271, 2.91, 24.012], [4.831, 7.68, 16.863], [0.882, 2.124, 20.319], [9.563, 6.88, 17.277], [9.085, 5.514, 20.824], [7.769, 6.693, 22.62], [4.357, 5.958, 18.804], [8.035, 2.624, 18.982], [0.773, 4.164, 22.431], [6.172, 5.673, 20.906], [2.558, 3.333, 20.238], [7.57, 4.218, 20.219], [1.036, 7.744, 20.488], [2.75, 10.364, 19.019], [2.521, 1.763, 24.438], [2.519, 4.204, 24.389], [0.841, 0.241, 14.845], [7.934, 1.296, 14.864], [9.515, 1.764, 24.438], [2.521, 7.014, 24.438], [5.927, 0.911, 20.796], [9.56, 8.275, 20.841], [5.981, 6.076, 17.423], [6.714, 1.478, 16.731], [6.019, 9.454, 24.386], [7.77, 1.446, 22.612], [4.27, 6.692, 22.619], [6.753, 10.064, 18.306], [9.517, 0.328, 22.911], [4.216, 2.339, 20.704], [6.018, 7.012, 24.437], [9.519, 7.014, 24.436], [4.276, 9.417, 22.426], [4.267, 4.165, 22.429], [2.519, 0.328, 22.91], [2.61, 9.987, 12.313], [7.589, 9.853, 15.622], [0.768, 1.441, 22.627], [4.43, 7.099, 20.389], [4.271, 8.162, 24.01], [9.733, 0.802, 20.693], [2.52, 9.455, 24.379], [7.769, 2.912, 24.007], [6.323, 1.487, 18.897], [7.534, 5.64, 18.795], [7.77, 4.17, 22.425], [6.024, 1.761, 24.435], [7.769, 8.162, 24.012], [9.518, 4.206, 24.382], [6.022, 0.325, 22.91], [2.447, 6.168, 20.812], [0.767, 9.359, 19.146], [9.36, 9.831, 19.356], [7.857, 7.189, 20.344], [5.704, 3.321, 19.836], [0.769, 2.914, 24.015], [2.718, 9.51, 17.132], [2.52, 5.576, 22.915], [9.514, 9.455, 24.383], [2.55, 0.798, 20.852], [-0.065, 8.246, 16.238], [0.295, 5.247, 16.67], [1.384, 3.548, 14.909], [0.378, 2.192, 13.887], [2.061, 4.984, 18.614], [9.608, 2.396, 17.655], [6.095, 8.103, 20.173], [3.218, 8.327, 14.892], [7.73, 6.714, 16.408], [6.594, 2.141, 13.879], [5.802, 4.175, 14.148], [3.006, 8.555, 19.991], [0.647, 10.052, 16.639], [5.015, 10.093, 16.124], [1.137, 8.845, 13.388], [9.377, 2.393, 15.673], [7.283, 7.739, 14.32], [3.911, 4.231, 12.792], [2.919, 0.823, 11.084], [5.606, 4.536, 16.453], [9.528, 0.381, 17.646]]}, "run_times": ["melt and quench of 2 cells with the learned potential PET-MAD, 64 runs (164 atoms): 2,180 to 5,998 s each on 4 vCPUs (AMD EPYC, Intel Xeon).", "r²SCAN relaxation, 128 runs (164 atoms): 141 to 934 s each on 16 vCPUs (AMD EPYC, Intel Xeon).", "HSE06 single point, 4 runs (164 atoms): 595 to 769 s each on 16 vCPUs (AMD EPYC, Intel Xeon)."]}